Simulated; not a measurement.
{"formula": "KIrCl4", "space_group": "C2/c", "property": "orbital make-up of the electronic states", "method": {"name": "r²SCAN+rVV10, with Löwdin's projections of the states", "program": "our DFT code", "known_error": "In our tests on 61 crystals, our DFT code and VASP agreed within 0.05 eV on a centre and 1 point on a share nine times in ten, but another choice of orbitals often changes a share by 10 to 60% of itself, and typically moves a centre by 0.1 eV, or by 0.3 for an early metal's d and 0.7 for a metal's p."}, "notes": ["Our DFT code projects the states on free atoms' orbitals, made orthogonal by Löwdin's method, and our own script averages over energy, so counts and shares are approximate.", "A shell's centre is the mean energy of the middle 80% of its filled states, over all its element's atoms, and its marks are the means around their 10% and 90% points. Its count includes its share of the bonds, so a formally empty shell has one too.", "Energies are from the valence-band top, and states are counted down to −12 eV, or −17 for K 3p and Cl 3p. A shell may have gaps between its marks, so its centre is a mean and needn't be a level. Weight in a distant band can pull a mark far out, and the centre too.", "The shares of the highest filled and the lowest empty state are means over any states that are degenerate with them. Those within 0.3 eV can differ, since a flatter band nearby can outweigh that state.", "The rest of the states lies in shells that aren't named, such as most elements' outer s, or in no orbital, as between the atoms. Most metals' empty p shells aren't projected on, so their neighbours' counts and shares take in part of that weight.", "These states are calculated without spin–orbit coupling, which would split Ir 5d.", "The remaining notes are on the crystal's structure and ground state.", "In our tests on compounds of Rh, Ir, Pd, Pt or Au with oxygen or a halogen, the gap in r²SCAN+rVV10 was typically 30 to 50% narrower than HSE06's, which may itself be too wide.", "With spin–orbit coupling a gap in r²SCAN+rVV10 is usually too narrow, so it needn't be nearer the real one than the gap without."], "caution": "The crystal's structure or ground state is in some doubt; see the notes after the results.", "values": {"filled_shells": {"K 3p": {"electrons_per_atom": 6.0, "centre_eV": -12.81, "lower_mark_eV": -12.9, "upper_mark_eV": -12.7}, "Ir 5d": {"electrons_per_atom": 7.4, "centre_eV": -2.19, "lower_mark_eV": -5.5, "upper_mark_eV": -0.1}, "Cl 3p": {"electrons_per_atom": 5.4, "centre_eV": -3.22, "lower_mark_eV": -5.6, "upper_mark_eV": -1.0}}, "shares_within_0.3_eV_of_the_valence_band_top_percent": {"Ir 5d": 62, "Cl 3p": 36, "the rest": 2}, "shares_within_0.3_eV_of_the_conduction_band_bottom_percent": {"Ir 5d": 54, "Cl 3p": 38, "the rest": 8}, "shares_of_the_highest_filled_state_percent": {"Ir 5d": 61, "Cl 3p": 37, "the rest": 2}, "shares_of_the_lowest_empty_state_percent": {"Ir 5d": 55, "Cl 3p": 34, "the rest": 11}}, "structure": {"cell": {"a": 9.293, "b": 13.048, "c": 6.153, "beta": 112.64}, "sites": [["K", "4e", 0, 0.1899, 0.25], ["Ir", "4e", 0, 0.5652, 0.25], ["Cl", "8f", 0.1505, 0.438, 0.1593], ["Cl", "8f", 0.1608, 0.3079, 0.6994]], "relaxed_in": "r²SCAN+rVV10", "starting_structure": "a calculated one from the Alexandria database"}, "ground_state": {"method": "r²SCAN+rVV10", "program": "our DFT code", "energy_above_hull_meV_per_atom": 64, "magnetic_order": "none"}, "notes_on_the_results": {"notes": ["The highest energy at which K 3p holds most of the states is −12.65 eV, and the next band begins 6.25 eV above that.", "The remaining notes are on the crystal's structure and ground state.", "The crystal's relaxation moved far from the starting structure."]}, "run_times": {"this_property": ["Our DFT code, r²SCAN+rVV10 single point with density of states (12 atoms, 80 k-points, 640-point k-mesh for the density of states): 48 s on 16 vCPUs (Intel Xeon)."]}}